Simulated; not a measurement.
{"formula": "Hf5Co4Zn", "space_group": "P4/mmm", "property": "electric field gradients and quadrupole couplings", "method": {"name": "r²SCAN", "program": "dft", "known_error": "In our tests on 74 crystals, none a known magnet or with a U, 83 quadrupole couplings lay typically 10% from the measured ones, but small ones can be far off, and in four salts with nearly degenerate d orbitals Fe's Mössbauer splittings were mostly 1.6 to 3 times too large."}, "notes": ["The gradients are for atoms at rest. Vzz is the tensor's principal value of largest size. A coupling is the size of eQVzz/h, for the isotope's tabulated quadrupole moment Q (Stone, IAEA, INDC(NDS)-0833, 2021). A site's number counts its element's sites in the structure's order.", "Spin–orbit coupling is left out, which can move the gradients at and beside Hf. In our tests it moved some heavy elements' by next to nothing, and Bi's in Bi₂Se₃ by over half.", "The gradients are those of the magnetic state, whose order, uneven filling of the orbitals or slight distortion can give a site a gradient or an asymmetry that the structure's symmetry forbids. Where it makes a site's atoms differ, the largest is given. An NQR line leaves out the hyperfine field of that order, which would split it.", "The remaining notes are on the crystal's structure and ground state.", "r²SCAN puts the magnetic metals Cr, Fe and Co too low in energy beside many of their compounds, so one that has been made can seem unstable, most of all where that element is among its competing phases.", "r²SCAN can give a metal moments that are too large, or that the real one lacks, and can choose the wrong order."], "caution": "Some of these results are doubtful; see the notes after them.", "structure": {"cell": {"a": 3.18, "c": 16.109}, "sites": [["Hf", "1a", 0, 0, 0], ["Hf", "2g", 0, 0, 0.1962], ["Hf", "2g", 0, 0, 0.3925], ["Co", "2h", 0.5, 0.5, 0.098], ["Co", "2h", 0.5, 0.5, 0.2957], ["Zn", "1d", 0.5, 0.5, 0.5]], "relaxed_in": "r²SCAN", "starting_structure": "a calculated one from the Alexandria database"}, "values": {"sites": {"Hf1": {"Vzz_1e21_V_per_m2": null}, "Hf2": {"Vzz_1e21_V_per_m2": -1.58, "asymmetry": 0.0, "isotope": "177Hf", "quadrupole_coupling_size_MHz": 129, "highest_NQR_line_MHz": 27.6}, "Hf3": {"Vzz_1e21_V_per_m2": 3.52, "asymmetry": 0.0, "isotope": "177Hf", "quadrupole_coupling_size_MHz": 287, "highest_NQR_line_MHz": 61.5}, "Co1": {"Vzz_1e21_V_per_m2": -0.34, "asymmetry": 0.0, "Vzz_axis": "along c", "isotope": "59Co", "quadrupole_coupling_size_MHz": 3.42, "highest_NQR_line_MHz": 0.733}, "Co2": {"Vzz_1e21_V_per_m2": -0.42, "asymmetry": 0.0, "Vzz_axis": "along c", "isotope": "59Co", "quadrupole_coupling_size_MHz": 4.22, "highest_NQR_line_MHz": 0.903}, "Zn": {"Vzz_1e21_V_per_m2": 0.78, "asymmetry": 0.0, "isotope": "67Zn", "quadrupole_coupling_size_MHz": 2.29, "highest_NQR_line_MHz": 0.686}}}, "ground_state": {"method": "r²SCAN", "program": "dft", "energy_above_hull_meV_per_atom": 10, "magnetic_order": "antiferromagnetic", "kind_of_order_is_decided_in_this_method": false}, "notes_on_the_results": {"notes": ["In 10²¹ V/m², Vzz comes out as −0.33 (asymmetry 0.00) at Hf1. That isn't given as a value, since it changes much with the k-points.", "At Co1, a coarser mesh of k-points changes the gradient by 11%.", "At Co2, a coarser mesh of k-points changes the gradient by 13%.", "By Löwdin's projections, Co1's d orbitals hold 7.76 electrons, and dxy + dx²−y² − (dxz + dyz)/2 − dz² is −0.01, with z along the axis of Vzz; Co2's d orbitals hold 7.75 electrons, and dxy + dx²−y² − (dxz + dyz)/2 − dz² is −0.01, with z along the axis of Vzz. These counts move charge from anions to cations, so they compare only between sites with like neighbours, and to about 0.03 electron. A positive imbalance makes Vzz more positive, but uneven p orbitals, which aren't counted, often outweigh it.", "At Hf2, Hf3 and Zn, a coarser mesh of k-points may change the gradient by up to a quarter, or by 0.04 × 10²¹ V/m² where it is small.", "The remaining notes are on the crystal's structure and ground state.", "The magnetic order is undecided, since the lowest states are too close to rank with confidence."]}, "run_times": {"this_property": ["r²SCAN single point with electric field gradients, 2 runs (20 atoms, spin-polarised): 79 s (256 k-points) and 3.4 min (578 k-points) on 16 vCPUs (Intel Xeon).", "r²SCAN single point (20 atoms, 256 k-points, spin-polarised): 53 s on 16 vCPUs (AMD EPYC).", "Together these used 89 vCPU-minutes."]}}